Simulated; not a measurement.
{"formula": "LaPd3", "space_group": "Pm-3m", "property": "Raman spectrum", "method": {"name": "harmonic modes at Γ, from force constants by perturbation theory in r²SCAN", "program": "The DFT code, with our own scripts for the modes and their symmetries", "known_error": "In our tests on 8 metals, half of 23 measured Raman lines were met within 2.1%, but three were 13 to 15% off."}, "notes": ["The k-points can move a metal's low modes far: in our tests a denser mesh raised one by half in one metal, and made a large imaginary one real in another."], "caution": "The crystal's structure or ground state is in some doubt; see the notes after the results.", "structure": {"cell": {"a": 4.201}, "sites": [["La", "1a", 0, 0, 0], ["Pd", "3c", 0, 0.5, 0.5]], "relaxed_in": "r²SCAN", "starting_structure": "a measured one from the Crystallography Open Database"}, "values": {"lines_allowed_by_symmetry": 0, "strongest_line_cm-1": null, "strongest_line_percent_of_area": null, "strongest_line_efficiency_1e-9_per_cm_per_sr": 0, "total_efficiency_1e-9_per_cm_per_sr": 0, "lines": [], "optical_modes_by_where_symmetry_allows_them": {"infrared": "2T1u", "neither Raman nor infrared": "T2u"}}, "ground_state": {"method": "r²SCAN", "program": "dft", "energy_above_hull_meV_per_atom": 0, "magnetic_order": "none"}, "notes_on_the_results": {"notes": ["There is no first-order Raman line. Weaker scattering by pairs of phonons isn't calculated.", "A separate calculation of its harmonic spectrum, by frozen waves, found no imaginary mode at its own wavevectors.", "The remaining notes are on the crystal's structure and ground state.", "Learned potentials relaxed some other structures of this formula and put them higher, and DFT didn't calculate them, so one may still be lower."]}, "run_times": {"this_property": ["r²SCAN DFPT Γ-point phonons with their ground state (4 atoms, 2,916 k-points): 2.7 min on 16 vCPUs (AMD EPYC)."]}}